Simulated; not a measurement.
{"formula": "Cs3IrF6", "space_group": "C2/m", "property": "relaxed structure and formation energy", "method": {"name": "r²SCAN", "program": "our DFT code", "known_error": "On oxides and halides in our tests, it missed measured formation enthalpies by 0.07 eV per atom and volumes by 1% on average. Its competing phases and elements may have used any of our builds. Put on one zero, their energies agreed within 0.13 meV per atom in nine of ten, but about one magnetic run in fifty ended in another state."}, "notes": ["A learned potential took the relaxation's first steps, and DFT finished it. No distortion of lower symmetry was looked for, except any that an order of spins or orbitals brings, so the crystal may be unstable against one.", "The values with spin–orbit coupling rest on a further run, with no atom moved. All the others leave it out. In our tests on six compounds, our DFT code and VASP differed by 0.01 eV per atom on average in the coupling's effect on the formation energy.", "The hull is built from a list of measured and predicted phases of these elements, in the same method. Most of those were relaxed by a learned potential and then loosely by DFT, which in a few left the potential's cell as it was.", "In our tests the cohesive energies of 22 transition metals missed by 0.4 eV per atom on average, and a compound carries its elements' errors in proportion.", "A label such as Cs1 counts that element's sites, in the structure's order.", "The formation energy is relative to bcc Cs, fcc Ir and F₂ molecules.", "In our tests on compounds of Rh, Ir, Pd, Pt or Au with oxygen or a halogen, the gap in r²SCAN was typically 30 to 50% narrower than HSE06's, which may itself be too wide.", "With spin–orbit coupling a gap in r²SCAN is usually too narrow, so it needn't be nearer the real one than the gap without."], "structure": {"cell": {"a": 11.381, "b": 6.5, "c": 6.986, "beta": 123.42}, "sites": [["Cs", "2a", 0, 0, 0], ["Cs", "4i", 0.2377, 0, 0.7321], ["Ir", "2d", 0, 0.5, 0.5], ["F", "4i", 0.2985, 0, 0.2256], ["F", "8j", 0.0433, 0.2823, 0.3412]], "relaxed_in": "r²SCAN", "before_relaxation": {"source": "a calculated one from the Alexandria database", "space_group": "C2/m", "cell": {"a": 11.589, "b": 6.634, "c": 7.04, "beta": 123.76}, "sites": [["Cs", "2a", 0, 0, 0], ["Cs", "4i", 0.239, 0, 0.7317], ["Ir", "2d", 0, 0.5, 0.5], ["F", "4i", 0.2988, 0, 0.2215], ["F", "8j", 0.0451, 0.2836, 0.3432]]}}, "values": {"formation_energy_eV_per_atom": -2.5, "energy_above_hull_meV_per_atom": 8, "cohesive_energy_eV_per_atom": 3.94, "band_gap_eV": 3.08, "gap_is_direct": false, "least_direct_gap_eV": 3.12, "density_g_per_cm3": 5.43, "volume_Å3_per_atom": 21.57, "magnetic_order": "none", "formation_energy_with_spin_orbit_eV_per_atom": -2.512, "band_gap_with_spin_orbit_eV": 2.75, "least_direct_gap_with_spin_orbit_eV": 2.79, "dimensions_of_bonding": 3, "is_polar": false, "nearest_neighbours_Å": {"Ir–F": 2.02, "Cs–F": 2.83}, "neighbours": {"Cs1": "6 F (4 at 2.83 and 2 at 2.85 Å) [CsF₆ octahedron, angles 81 to 99°]", "Cs2": "9 F at 3.01 to 3.47 Å [3 more F at 3.96 to 3.99 Å]", "Ir": "6 F at 2.02 Å [IrF₆ octahedron]", "F1": "1 Ir at 2.02 Å and 4 Cs (1 at 2.85, 1 at 3.12 and 2 at 3.31 Å)", "F2": "1 Ir at 2.02 Å and 4 Cs at 2.83 to 3.47 Å"}, "shortest_distances_of_other_pairs_Å": {"Cs–Ir": 3.96}, "lowest_mixture_of_other_formulas": [{"formula": "Cs3IrF7", "space_group": "P4/mbm", "share_of_atoms": 0.825, "formation_energy_eV_per_atom": -2.521, "structure_is_from": "Alexandria"}, {"formula": "CsF", "space_group": "Fm-3m", "share_of_atoms": 0.15, "formation_energy_eV_per_atom": -2.856, "structure_is_from": "the Materials Project"}, {"formula": "Ir", "share_of_atoms": 0.025}], "energy_above_that_mixture_meV_per_atom": 8}, "notes_on_the_results": {"notes": ["Another structure of this formula, one built by analogy with a form of Cs₃CoF₆, in space group Fm-3m, lies 8 meV per atom above the crystal.", "The relaxed crystal is itself among the listed phases, one from Alexandria.", "No moments survive from a start with parallel spins.", "The band gap is indirect, from the zone-boundary point k = (1, 0, −0.5) to Γ. The least direct gap lies at the zone-boundary point k = (0.5, 0.5, −0.5). Here k is in the reciprocal axes of the conventional cell."]}, "run_times": {"relaxation_and_ground_state": ["The learned potential PET-MAD, first guess at the structure, which DFT may not use (10 atoms): 10 s on 4 vCPUs (AMD EPYC).", "Our DFT code, r²SCAN single point, 3 runs (10 atoms): from 9 s (3×3×3 k-mesh) to 20 s (180 k-points) on 4 vCPUs (Intel Xeon), summing to 43 s.", "Our DFT code, r²SCAN relaxation (10 atoms, 48 k-points, 5 steps): 20 s on 4 vCPUs (Intel Xeon).", "Our DFT code, r²SCAN single point with band energies (10 atoms, 48 k-points, bands at 111 k-points): 26 s on 16 vCPUs (Intel Xeon).", "Our DFT code, r²SCAN single point with band energies (10 atoms, 48 k-points, bands at 50 k-points): 19 s on 4 vCPUs (Intel Xeon).", "Our DFT code, r²SCAN+SOC single point with band energies, 2 runs (10 atoms, 3×3×3 k-mesh): 8 s (bands at 10 k-points) and 9 s (with a search for the band edges over many further k-points) on 16 vCPUs (Intel Xeon).", "Together these used 18 vCPU-minutes."]}}